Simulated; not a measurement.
{"formula": "Mg3Co4Si4", "space_group": "I-43m", "property": "orbital make-up of the electronic states", "method": {"name": "r²SCAN, with Löwdin's projections of the states", "program": "our DFT code", "known_error": "In our tests on 61 crystals, our DFT code and VASP agreed within 0.05 eV on a centre and 1 point on a share nine times in ten, but another choice of orbitals often changes a share by 10 to 60% of itself, and typically moves a centre by 0.1 eV, or by 0.3 for an early metal's d and 0.7 for a metal's p."}, "notes": ["Our DFT code projects the states on free atoms' orbitals, made orthogonal by Löwdin's method, and our own script averages over energy, so counts and shares are approximate.", "A shell's centre is the mean energy of the middle 80% of its filled states, over all its element's atoms, and its marks are the means around their 10% and 90% points. Its count includes its share of the bonds, so a formally empty shell has one too.", "Energies are from the Fermi level, and states are counted down to −12 eV, or −17 for Si 3p. A shell may have gaps between its marks, so its centre is a mean and needn't be a level. Weight in a distant band can pull a mark far out, and the centre too.", "Densities of states are of both spins, and are converged to about 5%, except beside narrow peaks and in dips. Those at the Fermi level are averaged over about 0.1 eV, so beside a steep edge they take in its tail.", "The rest of the states lies in shells that aren't named, such as most elements' outer s, or in no orbital, as between the atoms. Most metals' empty p shells aren't projected on, so their neighbours' counts and shares take in part of that weight.", "The remaining notes are on the crystal's structure and ground state.", "r²SCAN puts the magnetic metals Cr, Fe and Co too low in energy beside many of their compounds, so one that has been made can seem unstable, most of all where that element is among its competing phases."], "structure": {"cell": {"a": 6.842}, "sites": [["Mg", "6b", 0, 0.5, 0.5], ["Co", "8c", 0.1312, 0.1312, 0.1312], ["Si", "8c", 0.3112, 0.3112, 0.3112]], "relaxed_in": "r²SCAN", "starting_structure": "a calculated one from the Alexandria database"}, "values": {"filled_shells": {"Co 3d": {"electrons_per_atom": 8.1, "centre_eV": -2.03, "lower_mark_eV": -4.1, "upper_mark_eV": -0.7}, "Si 3p": {"electrons_per_atom": 3.3, "centre_eV": -3.64, "lower_mark_eV": -5.9, "upper_mark_eV": -1.3}}, "states_at_the_fermi_level_per_eV_per_atom": 0.41, "mean_states_per_eV_per_atom_in_ranges_from_the_fermi_level": {"−1.5 to 0 eV": 0.89, "−0.3 to 0 eV": 0.43, "0 to 0.3 eV": 0.39, "0 to 1.5 eV": 0.34}, "shares_at_the_fermi_level_percent": {"Co 3d": 51, "Si 3p": 25, "the rest": 23}, "states_at_the_fermi_level_per_eV_per_atom_of_its_element": {"Co 3d": 0.58, "Si 3p": 0.29}}, "ground_state": {"method": "r²SCAN", "program": "our DFT code", "energy_above_hull_meV_per_atom": 60, "magnetic_order": "none"}, "notes_on_the_results": {"notes": ["Within 1.5 eV of the Fermi level the density of states, per eV and atom and averaged over about 0.1 eV, is highest (2.15) at −1.45 eV. It stays above half of that from −1.78 to −1.27 eV, which reaches beyond those 1.5 eV. Within 1.5 eV of the Fermi level it is lowest (0.20) at +0.60 eV."]}, "run_times": {"this_property": ["Our DFT code, r²SCAN single point with density of states (11 atoms, 8×8×8 k-mesh, 14×14×14 k-mesh for the density of states): 12 s on 16 vCPUs (AMD EPYC)."]}}